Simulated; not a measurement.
{"formula": "CrCoIr6", "space_group": "P4/mmm", "property": "orbital make-up of the electronic states", "method": {"name": "r²SCAN, with Löwdin's projections of the states", "program": "our DFT code", "known_error": "In our tests on 61 crystals, our DFT code and VASP agreed within 0.05 eV on a centre and 1 point on a share nine times in ten, but another choice of orbitals often changes a share by 10 to 60% of itself, and typically moves a centre by 0.1 eV, or by 0.3 for an early metal's d and 0.7 for a metal's p."}, "notes": ["Our DFT code projects the states on free atoms' orbitals, made orthogonal by Löwdin's method, and our own script averages over energy, so counts and shares are approximate.", "A shell's centre is the mean energy of the middle 80% of its filled states, over all its element's atoms, and its marks are the means around their 10% and 90% points. Its count includes its share of the bonds, so a formally empty shell has one too.", "Energies are from the Fermi level, and states are counted down to −12 eV, or −17 for Cr 3d. A shell may have gaps between its marks, so its centre is a mean and needn't be a level. Weight in a distant band can pull a mark far out, and the centre too.", "Densities of states are of both spins, and are converged to about 5%, except beside narrow peaks and in dips. Those at the Fermi level are averaged over about 0.1 eV, so beside a steep edge they take in its tail.", "The rest of the states lies in shells that aren't named, such as most elements' outer s, or in no orbital, as between the atoms. Most metals' empty p shells aren't projected on, so their neighbours' counts and shares take in part of that weight.", "These states are calculated without spin–orbit coupling, which would split Ir 5d.", "The remaining notes are on the crystal's structure and ground state.", "r²SCAN puts the magnetic metals Cr, Fe and Co too low in energy beside many of their compounds, so one that has been made can seem unstable, most of all where that element is among its competing phases.", "r²SCAN can give a metal moments that are too large, or that the real one lacks, and can choose the wrong order."], "structure": {"cell": {"a": 5.374, "c": 3.79}, "sites": [["Cr", "1a", 0, 0, 0], ["Co", "1c", 0.5, 0.5, 0], ["Ir", "2f", 0, 0.5, 0], ["Ir", "4k", 0.2509, 0.2509, 0.5]], "relaxed_in": "r²SCAN", "starting_structure": "a calculated one from the Alexandria database"}, "values": {"filled_shells": {"Cr 3d": {"electrons_per_atom": 5.0, "centre_eV": -2.46, "lower_mark_eV": -5.7, "upper_mark_eV": -0.5}, "Co 3d": {"electrons_per_atom": 7.6, "centre_eV": -2.66, "lower_mark_eV": -5.2, "upper_mark_eV": -0.5}, "Ir 5d": {"electrons_per_atom": 7.9, "centre_eV": -3.67, "lower_mark_eV": -6.4, "upper_mark_eV": -0.9}}, "states_at_the_fermi_level_per_eV_per_atom": 0.77, "mean_states_per_eV_per_atom_in_ranges_from_the_fermi_level": {"−1.5 to 0 eV": 1.12, "−0.3 to 0 eV": 0.83, "0 to 0.3 eV": 0.78, "0 to 1.5 eV": 0.88}, "shares_at_the_fermi_level_percent": {"Ir 5d": 64, "Co 3d": 16, "Cr 3d": 12, "the rest": 8}, "states_at_the_fermi_level_per_eV_per_atom_of_its_element": {"Cr 3d": 0.75, "Co 3d": 1.0, "Ir 5d": 0.66}}, "ground_state": {"method": "r²SCAN", "program": "our DFT code", "energy_above_hull_meV_per_atom": 33, "magnetic_order": "ferrimagnetic"}, "notes_on_the_results": {"notes": ["Within 1.5 eV of the Fermi level the density of states, per eV and atom and averaged over about 0.1 eV, is highest (1.30) at −1.00 eV. Within 1.5 eV of the Fermi level it is lowest (0.72) at +0.40 eV."]}, "run_times": {"this_property": ["Our DFT code, r²SCAN single point with density of states (8 atoms, 441 k-points, 2,448-point k-mesh for the density of states, spin-polarised): 36 s on 16 vCPUs (AMD EPYC)."]}}